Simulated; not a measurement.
{"formula": "Cs2MnTe2", "space_group": "Ibam", "property": "refractive index and optical absorption", "method": {"name": "r²SCAN+rVV10 by independent particles, moved to HSE06's gap, without excitons, local fields, phonons or spin–orbit coupling", "program": "dft", "known_error": "We have no test on magnets, and in our tests on 54 other crystals with direct gaps over 1.2 eV, it missed the refractive index measured below the gap by 3% on average."}, "notes": ["In a magnet one shift for all transitions is crude, and those within an ion's own shell, which colour many such crystals, are missing.", "Spin–orbit coupling, which is left out, narrows the band gap by an estimated 0.13 eV, and may move the onsets by as much.", "The onsets share the error of HSE06's gap. In our tests on eight chalcogenides of divalent manganese, HSE06 missed the measured gap by 0.3 eV on average, and was about 1 eV too narrow in the one oxide.", "Coordinates of k are in the reciprocal axes of the conventional cell.", "The remaining notes are on the crystal's structure and ground state.", "Without a U, the gap in r²SCAN+rVV10 of a compound with moments on an open d shell can be several times too narrow.", "With spin–orbit coupling a gap in r²SCAN+rVV10 is usually too narrow, so it needn't be nearer the real one than the gap without.", "r²SCAN+rVV10 can choose the wrong magnetic order, or give one to a crystal that really has none."], "structure": {"cell": {"a": 7.918, "b": 15.237, "c": 7.089}, "sites": [["Cs", "8j", 0.1684, 0.3541, 0], ["Mn", "4a", 0, 0, 0.25], ["Te", "8j", 0.1826, 0.1002, 0]], "relaxed_in": "r²SCAN+rVV10", "starting_structure": "a measured one from the Crystallography Open Database"}, "values": {"refractive_index_at_long_wavelengths": 2.13, "electronic_permittivity": 4.52, "refractive_index_at_589_nm": 2.26, "refractive_index_at_589_nm_by_polarisation": {"along a": 2.2, "along b": 2.22, "along c": 2.37}, "birefringence_at_long_wavelengths": 0.119, "birefringence_at_589_nm": 0.164, "abbe_number": 10, "onset_of_direct_absorption_at_1_per_μm_eV": 3.35, "onset_above_band_gap_eV": 0.19, "onset_of_direct_absorption_at_10_per_μm_eV": 3.44, "direct_absorption_at_589_nm_per_μm": 0, "efficiency_of_an_ideal_solar_cell_0.5_μm_thick_by_direct_absorption_percent": 1.8}, "ground_state": {"method": "r²SCAN+rVV10", "program": "dft", "energy_above_hull_meV_per_atom": 0, "magnetic_order": "antiferromagnetic"}, "notes_on_the_results": {"notes": ["Every transition is moved up by 0.68 eV, which makes the least direct gap 3.35 eV, as in HSE06. The band gap in HSE06 is 3.16 eV, and without phonons nothing is absorbed between the two.", "The transition across r²SCAN+rVV10's least direct gap, at the zone-boundary point k = (0, 1, 0), is allowed: its Kane energy 2|p|²/m is 1.08 eV, as a mean over polarisations (0.11 along a, 0.00 along b and 3.1 along c). That is summed over the 2 transitions within about 0.03 eV of the lowest.", "The polarisations' onsets lie close together: their spread, from where one reaches 1 per μm to where all do, is 0.02 eV.", "Up to 10 eV, the mean ε₂, smoothed, has 5 peaks, of which the lowest in energy and the most prominent are 4.7 at 3.8 eV, 5.6 at 4.6 eV, 5.6 at 5.9 eV and 5.5 at 6.5 eV.", "Sunlight (AM1.5G) offers 1.2 mA/cm² above the band gap of 3.16 eV, of which a film 500 nm thick on a mirror, with no reflection at its front, absorbs 0.7 by direct transitions. With only the radiative loss of a perfect absorber with that gap, a film's efficiency would be 1.8%."]}, "run_times": {"this_property": ["HSE06 single point with band energies (10 atoms, 16 k-points, bands at 4 k-points, spin-polarised): 62 s on 16 vCPUs (AMD EPYC).", "r²SCAN+rVV10 single point with independent-particle optics, 2 runs (10 atoms, 96 k-points, spin-polarised): 42 s (1 k-point for the optics, 38 empty bands) and 9.2 min (81 empty bands) on 16 vCPUs (AMD EPYC).", "Together these used 2.9 vCPU-hours."]}}